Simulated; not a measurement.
{"formula": "Na2MnGaS4", "space_group": "I-4", "property": "band gap", "method": {"name": "HSE06, without phonons or spin–orbit coupling", "program": "dft", "known_error": "In our tests on 44 magnetic insulators of 3d metals, HSE06 missed the measured gap, mostly an edge of absorption, by 0.7 eV on average, and was usually too wide."}, "notes": ["Whether the gap is direct is judged in the zone of the magnetic cell, which is twice as large as the crystal's primitive cell and folds its bands.", "The remaining notes are on the crystal's structure and ground state.", "r²SCAN can choose the wrong magnetic order, or give one to a crystal that really has none."], "values": {"band_gap_eV": 1.82, "gap_type": "indirect", "least_direct_gap_eV": 1.86}, "structure": {"cell": {"a": 6.609, "c": 7.928}, "sites": [["Na", "2a", 0, 0, 0], ["Na", "2c", 0, 0.5, 0.25], ["Mn", "2b", 0, 0, 0.5], ["Ga", "2d", 0, 0.5, 0.75], ["S", "8g", 0.1834, 0.265, 0.6048]], "relaxed_in": "r²SCAN", "starting_structure": "a calculated one from the Alexandria database"}, "ground_state": {"method": "r²SCAN", "program": "dft", "energy_above_hull_meV_per_atom": 60, "band_gap_eV": 1.12, "magnetic_order": "antiferromagnetic"}, "run_times": {"this_property": ["HSE06 single point with band energies (16 atoms, 30 k-points, bands at 6 k-points, spin-polarised): 33 s on 16 vCPUs (AMD EPYC)."]}}